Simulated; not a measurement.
{"formula": "ScCo2", "space_group": "Fd-3m", "property": "orbital make-up of the electronic states", "method": {"name": "r²SCAN, with Löwdin's projections of the states", "program": "our DFT code", "known_error": "In our tests on 61 crystals, our DFT code and VASP agreed within 0.05 eV on a centre and 1 point on a share nine times in ten, but another choice of orbitals often changes a share by 10 to 60% of itself, and typically moves a centre by 0.1 eV, or by 0.3 for an early metal's d and 0.7 for a metal's p."}, "notes": ["Our DFT code projects the states on free atoms' orbitals, made orthogonal by Löwdin's method, and our own script averages over energy, so counts and shares are approximate.", "A shell's centre is the mean energy of the middle 80% of its filled states, over all its element's atoms, and its marks are the means around their 10% and 90% points. Its count includes its share of the bonds, so a formally empty shell has one too.", "Energies are from the Fermi level, and states are counted down to −12 eV, or −17 for Sc 3d. A shell may have gaps between its marks, so its centre is a mean and needn't be a level. Weight in a distant band can pull a mark far out, and the centre too.", "Densities of states are of both spins, and are converged to about 5%, except beside narrow peaks and in dips. Those at the Fermi level are averaged over about 0.1 eV, so beside a steep edge they take in its tail.", "The rest of the states lies in shells that aren't named, such as most elements' outer s, or in no orbital, as between the atoms. Most metals' empty p shells aren't projected on, so their neighbours' counts and shares take in part of that weight.", "The d shell of Sc is wide enough to take in part of the neighbours' states, so its weight in the filled states and at the Fermi level can be too high.", "The remaining notes are on the crystal's structure and ground state.", "r²SCAN can give a metal moments that are too large, or that the real one lacks, and can choose the wrong order."], "structure": {"origin_choice": 2, "cell": {"a": 6.896}, "sites": [["Sc", "8a", 0.125, 0.125, 0.125], ["Co", "16d", 0.5, 0.5, 0.5]], "relaxed_in": "r²SCAN", "starting_structure": "a measured one from the Crystallography Open Database"}, "values": {"filled_shells": {"Sc 3d": {"electrons_per_atom": 2.0, "centre_eV": -2.24, "lower_mark_eV": -4.4, "upper_mark_eV": -0.6}, "Co 3d": {"electrons_per_atom": 7.8, "centre_eV": -2.46, "lower_mark_eV": -4.1, "upper_mark_eV": -0.9}}, "states_at_the_fermi_level_per_eV_per_atom": 0.98, "mean_states_per_eV_per_atom_in_ranges_from_the_fermi_level": {"−1.5 to 0 eV": 0.95, "−0.3 to 0 eV": 1.1, "0 to 0.3 eV": 0.82, "0 to 1.5 eV": 1.03}, "shares_at_the_fermi_level_percent": {"Co 3d": 77, "Sc 3d": 12, "the rest": 10}, "states_at_the_fermi_level_per_eV_per_atom_of_its_element": {"Sc 3d": 0.36, "Co 3d": 1.14}}, "ground_state": {"method": "r²SCAN", "program": "our DFT code", "energy_above_hull_meV_per_atom": 0, "magnetic_order": "ferromagnetic"}, "notes_on_the_results": {"notes": ["Within 1.5 eV of the Fermi level the density of states, per eV and atom and averaged over about 0.1 eV, is highest (1.74) at the lower end of that range. Within 1.5 eV of the Fermi level it is lowest (0.44) at +0.40 eV."]}, "run_times": {"this_property": ["Our DFT code, r²SCAN single point with density of states (6 atoms, 9×9×9 k-mesh, 17×17×17 k-mesh for the density of states, spin-polarised): 19 s on 4 vCPUs (AMD EPYC)."]}}